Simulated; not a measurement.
{"material": "amorphous SiO₂", "defect": "Cu in place of Si", "method": "These results are calculated by density functional theory, in the hybrid HSE06 unless a key names another functional. The film is modelled by 6 periodic cells, with no surface, which were chosen from 12 for a low energy, a wide gap and few dangling bonds. First the learned potential PET-MAD-S 1.6 quenched them from the melt at about 80 K/ps, with springs to keep hot anions from pairing. r²SCAN then aged each by keeping whichever of over 100 local disturbances lowered it, and r²SCAN+rVV10 relaxed it to zero stress. Plain r²SCAN then relaxed its atoms once more. Each site is a random Si atom of a cell. The film only relaxes about the defect, and isn't melted or annealed with it, so an impurity that was there during growth may be bonded otherwise. Our plane-wave PAW DFT code relaxed each charge at fixed volume and spin, first in r²SCAN (500 eV) from distorted starts and from the neighbouring charges' structures, and then in HSE06 (450 eV) from the best of those, at the k-point (¼, ¼, ¼), with Γ too for the band edges. Spin–orbit coupling and zero-point motion are left out. Charged cells have Kumagai and Oba's correction, and vertical levels that of Gake et al., both in our own code, with the film's dielectric constants from perturbation theory in r²SCAN, at Γ in one to three of its cells.", "known_error": "In our tests, mostly on vacancies, H and main-group guests in oxides and nitrides, a site's thermodynamic level in HSE06 moved by 0.05 eV in VASP at the same structures (root mean square), by 0.2 in a cell four times as large, and by 0.2 with 60% more starts, which moved a mean of six sites by 0.1. Most hardly moved, and a few by 1 eV or more. Those starts moved HSE06's vertical levels by 0.4 eV, and formation energies in both HSE06 and r²SCAN by 0.2, apart from two sites in Si₃N₄. Where we compared them, HSE06's gaps of such cells lay from about 1.5 eV under measured ones (SiO₂ and AlN) to about 1 over (Nb₂O₅), so whether a level near an edge is in a real film's gap isn't settled.", "check_against_measurements": "In HSE06, eleven vertical levels in amorphous oxides were 0.9 eV from measured absorption, photoemission and detrapping energies (root mean square), which misses our bar of 0.6, though an absorption also has the attraction that these leave out. The error in a change was 1.2 eV, against 2.1 for predicting none. HSE06's thermodynamic levels in two silicate glasses failed against redox potentials in melts: under 80% of pairs were in order, and changes were worse than predicting none. A melt compensates each charge and these cells don't, and the errors follow the defect's charge, by about 1 eV for each unit.", "warnings": ["Some of these results are doubtful; see the notes after them."], "definitions": "A level is the Fermi level at which two relaxed charges are equal in energy, whatever barrier lies between them. A vertical level keeps the atoms of its first charge, and has no attraction between electron and hole. Each method's edges are its own highest filled and lowest empty levels of the same cell with nothing added. They can be tail states, and they and the film's own traps can lie on the miscoordinated atoms that a fast quench leaves. U is the level at which a charge gains an electron less that at which it loses one. It is given only at sites where every carrier is on or beside the defect, and the spin on the Cu changes in both steps with no bond between anions made or broken, so its mean needn't be the difference of the mean levels. A carrier counts as spread if under about half of it lies in a sphere of 15 atoms' volume. So small a cell can't hold a shallow, hydrogen-like state. A state with no unpaired electron is spin-restricted. Each method has its own state of each charge, which is the lowest that it found, except that one with a spread carrier has to be 0.7 eV lower to count, and one with a carrier trapped elsewhere 0.5 eV. Charges that weren't tried can be lower, as the film itself can trap further carriers. A bond is any contact within 0.45 Å of the covalent radii's sum that no third atom bridges at over 80°. Formation energies have the Fermi level at the method's own valence edge, and exchange atoms with fcc Cu and Si. They leave out what the glass itself gained, where undoing the defect shows a gain. If the Cu held all the change, its formal valence would be the charge plus 4. An atom's spin or share is that in its Voronoi cell.", "charges_tried": ["0", "−1", "−2"], "charges_left_out_as_too_large_for_the_cell": ["−3"], "site": "2 of 6", "place_angstrom": [6.67, 1.8, 6.49], "bonds_of_the_Si_that_was_there_in_r2scan": "O at 1.59, O at 1.61, O at 1.61, O at 1.62 Å", "the_host_cells_atoms_by_number_of_bonds_in_r2scan": {"O": {"2": 72}, "Si": {"4": 36}}, "structure_before_relaxing_made_from_the_r2scan_host": {"lattice_angstrom": [[11.727, 0.015, -0.007], [0.015, 11.403, 0.171], [-0.007, 0.171, 11.573]], "positions_angstrom": {"O1": [3.82, 2.45, 1.67], "O2": [4.86, 1.62, 11.24], "O3": [5.85, 9.45, 1.54], "O4": [7.17, 10.68, 3.38], "O5": [0.85, 3.22, 7.81], "O6": [8.36, 8.76, 2.03], "O7": [6.43, 3.31, 5.99], "O8": [9.11, 4.17, 11.43], "O9": [11.18, 3.27, 10.03], "O10": [3.22, 9.47, 1.35], "O11": [8.32, 3.77, 4.19], "O12": [1.16, 5.36, 11.24], "O13": [7.91, 1.78, 7.53], "O14": [8.79, 6.46, 0.84], "O15": [11.63, 5.28, 2.88], "O16": [5.78, 6.83, 11.23], "O17": [3.09, 5.37, 9.44], "O18": [7.32, 2.04, 10.7], "O19": [3.64, 5.29, 0.4], "O20": [8.17, 5.28, 6.36], "O21": [9.35, 11.15, 6.89], "O22": [2.46, 0.52, 0.26], "O23": [4.16, 6.84, 4.23], "O24": [1.59, 3.27, 2.78], "O25": [9.71, 1.6, 11.51], "O26": [4.35, 0.02, 2.32], "O27": [10.11, 4.2, 7.78], "O28": [1.82, 3.36, 5.32], "O29": [9.74, 2.1, 5.67], "O30": [3.39, 2.97, 7.4], "O31": [10.5, 1.63, 8.13], "O32": [2.71, 7.66, 7.98], "O33": [7.91, 6.12, 9.99], "O34": [2.26, 5.29, 6.94], "O35": [10.15, 9.5, 11.03], "O36": [11.37, 3.28, 1.02], "O37": [10.45, 6.17, 10.46], "O38": [9.48, 6.71, 3.33], "O39": [6.07, 1.78, 3.05], "O40": [0.41, 8.67, 6.94], "O41": [2.91, 10.07, 10.35], "O42": [8.49, 11.21, 10.05], "O43": [2.39, 10.21, 7.74], "O44": [5.48, 5.63, 2.1], "O45": [10.49, 5.0, 5.21], "O46": [3.56, 0.79, 8.89], "O47": [9.61, 8.83, 5.98], "O48": [8.69, 1.38, 3.32], "O49": [3.83, 4.37, 3.79], "O50": [10.86, 8.05, 1.54], "O51": [5.88, 4.16, 11.47], "O52": [2.65, 8.63, 5.55], "O53": [0.72, 6.24, 8.84], "O54": [0.58, 7.9, 10.9], "O55": [0.8, 9.96, 0.5], "O56": [4.88, 9.89, 8.46], "O57": [7.2, 9.56, 7.13], "O58": [11.51, 7.32, 4.8], "O59": [6.25, 5.4, 4.52], "O60": [7.83, 11.16, 0.94], "O61": [7.63, 8.71, 10.56], "O62": [7.03, 0.81, 5.27], "O63": [10.34, 6.71, 7.13], "O64": [10.8, 2.86, 3.47], "O65": [5.33, 1.24, 7.14], "O66": [3.54, 1.84, 4.09], "O67": [5.32, 2.93, 9.14], "O68": [4.46, 9.29, 3.81], "O69": [5.12, 8.33, 6.26], "O70": [9.31, 9.15, 8.58], "O71": [6.15, 7.63, 8.66], "O72": [2.7, 3.19, 10.94], "Si73": [8.33, 0.85, 11.11], "Si74": [0.28, 6.41, 10.38], "Si75": [0.06, 3.68, 2.53], "Si76": [5.88, 2.74, 10.65], "Si77": [4.47, 9.85, 2.3], "Si78": [10.8, 6.07, 4.03], "Si79": [5.82, 8.86, 7.63], "Si80": [11.47, 8.79, 0.22], "Si81": [9.37, 1.3, 7.03], "Si82": [3.46, 10.57, 8.91], "Si83": [10.33, 3.1, 11.4], "Si84": [8.88, 9.63, 10.06], "Si85": [6.84, 7.34, 10.1], "Si86": [11.11, 3.1, 8.43], "Si87": [3.4, 1.83, 0.23], "Si88": [8.82, 9.66, 7.13], "Si89": [2.02, 8.8, 7.04], "Si90": [7.33, 9.98, 1.93], "Si91": [4.92, 5.55, 3.63], "Si92": [2.36, 10.31, 0.25], "Si93": [4.12, 8.26, 4.99], "Si94": [10.93, 7.91, 6.2], "Si95": [4.49, 1.52, 2.82], "Si96": [7.23, 0.81, 3.68], "Si97": [7.3, 4.45, 5.26], "Si98": [9.41, 2.56, 4.17], "Si99": [9.04, 5.75, 11.09], "Si100": [2.69, 3.24, 3.97], "Si101": [2.24, 6.15, 8.3], "Si102": [2.64, 4.81, 10.9], "Si103": [4.38, 2.0, 8.19], "Si104": [9.36, 7.51, 1.93], "Si105": [5.25, 5.38, 0.51], "Si106": [9.77, 5.28, 6.65], "Si107": [2.07, 3.68, 6.87], "Cu108": [6.67, 1.8, 6.49]}}, "gap_in_hse06_ev": 7.51, "gap_in_r2scan_ev": 6.36, "levels": [{"charges": "0/−1", "above_valence_edge_in_hse06_ev": 2.09, "below_conduction_edge_in_hse06_ev": 5.42, "above_valence_edge_in_r2scan_ev": 1.65, "notes_on_hse06": ["Here the spin changes on the atoms beside the Cu, and hardly on the Cu itself."]}, {"charges": "−1/−2", "above_valence_edge_in_hse06_ev": 4.64, "below_conduction_edge_in_hse06_ev": 2.88, "above_valence_edge_in_r2scan_ev": 4.25}], "vertical_levels": [{"from_charge": "0", "to_charge": "−1", "above_valence_edge_in_hse06_ev": 3.63, "below_conduction_edge_in_hse06_ev": 3.88}, {"from_charge": "−1", "to_charge": "0", "above_valence_edge_in_hse06_ev": 1.13, "below_conduction_edge_in_hse06_ev": 6.38}, {"from_charge": "−1", "to_charge": "−2", "above_valence_edge_in_hse06_ev": 5.92, "below_conduction_edge_in_hse06_ev": 1.6}, {"from_charge": "−2", "to_charge": "−1", "above_valence_edge_in_hse06_ev": 3.44, "below_conduction_edge_in_hse06_ev": 4.07}], "states_in_hse06": [{"charge": "0", "unpaired_electrons": 1, "carriers": "on or beside the defect", "lowest_of_the_charges_tried_at_fermi_levels": "below 2.09 eV", "formation_energy_in_r2scan_ev": 10.73, "bonds_of_the_added_Cu": "O at 1.73, O at 1.78, O at 1.79, O at 1.85 Å", "atoms_with_most_spin": [{"atom": "O7", "spin": 0.55, "from_the_added_atom_angstrom": 1.8, "bonds": "Si at 1.67, Cu at 1.85 Å"}, {"atom": "O65", "spin": 0.42, "from_the_added_atom_angstrom": 1.8, "bonds": "Si at 1.67, Cu at 1.78 Å"}], "other_minima": [{"uncorrected_energy_over_this_in_hse06_ev": 0.07, "unpaired_electrons": 3}, {"uncorrected_energy_over_this_in_hse06_ev": 0.12, "unpaired_electrons": 1}], "unpaired_electrons_tried_in_either_method": [1, 3], "starts": {"HSE06": 6, "r²SCAN": 20}, "largest_force_ev_per_angstrom": 0.018, "relaxed_positions_of_atoms_that_moved_over_0.15_angstrom": {"O1": [3.73, 2.29, 1.76], "O3": [5.81, 9.58, 1.42], "O4": [7.0, 10.58, 3.47], "O5": [0.59, 3.71, 7.8], "O7": [6.5, 3.73, 6.87], "O8": [9.12, 4.26, 11.56], "O9": [10.94, 3.26, 9.95], "O10": [3.23, 9.43, 1.13], "O11": [8.12, 3.51, 4.73], "O13": [8.25, 1.86, 7.36], "O14": [8.99, 6.62, 0.79], "O17": [3.18, 5.5, 9.5], "O20": [8.14, 5.62, 6.3], "O21": [9.47, 11.04, 6.83], "O23": [4.06, 6.6, 4.3], "O24": [1.28, 3.11, 3.0], "O26": [4.09, -0.16, 2.5], "O27": [9.82, 4.15, 7.68], "O28": [1.81, 3.42, 5.49], "O29": [10.09, 1.86, 5.43], "O30": [2.99, 3.03, 7.89], "O31": [10.72, 1.63, 7.94], "O32": [2.88, 7.78, 7.95], "O34": [2.38, 5.43, 7.0], "O37": [10.49, 6.09, 10.33], "O39": [5.78, 1.59, 3.39], "O40": [0.55, 8.64, 6.88], "O41": [3.01, 10.21, 10.16], "O43": [2.51, 10.29, 7.57], "O46": [4.02, 0.74, 8.51], "O47": [9.73, 8.72, 6.0], "O48": [8.38, 1.3, 3.51], "O49": [3.66, 4.2, 3.7], "O50": [10.87, 8.33, 1.68], "O53": [0.87, 6.5, 8.9], "O54": [0.53, 7.84, 11.12], "O55": [0.83, 10.04, 0.3], "O56": [4.98, 9.78, 8.29], "O57": [7.32, 9.34, 7.07], "O59": [6.05, 5.07, 4.63], "O62": [6.83, 0.45, 5.58], "O63": [10.53, 6.62, 7.13], "O64": [10.28, 3.05, 3.15], "O65": [4.96, 2.24, 6.49], "O66": [3.2, 1.69, 4.16], "O68": [4.51, 8.93, 3.57], "O69": [5.23, 8.17, 6.13], "Si75": [-0.14, 3.66, 2.48], "Si77": [4.41, 9.75, 2.2], "Si79": [5.91, 8.69, 7.52], "Si81": [9.61, 1.2, 6.83], "Si82": [3.64, 10.58, 8.7], "Si86": [10.93, 3.18, 8.36], "Si89": [2.15, 8.84, 6.95], "Si91": [4.8, 5.33, 3.65], "Si92": [2.4, 10.34, 0.06], "Si93": [4.17, 8.09, 4.9], "Si94": [11.07, 7.84, 6.19], "Si95": [4.24, 1.34, 2.97], "Si96": [6.98, 0.64, 3.98], "Si97": [7.2, 4.53, 5.57], "Si98": [9.24, 2.46, 4.21], "Si100": [2.49, 3.14, 4.06], "Si101": [2.37, 6.31, 8.36], "Si103": [4.35, 2.23, 8.04], "Si104": [9.4, 7.66, 1.95], "Si107": [1.95, 3.87, 7.01], "Cu108": [6.71, 1.92, 6.58]}}, {"charge": "−1", "unpaired_electrons": 0, "carriers": "on or beside the defect", "lowest_of_the_charges_tried_at_fermi_levels": "above 2.09 eV and below 4.64 eV", "formation_energy_in_r2scan_ev": 12.37, "correction_included_in_hse06_ev": 0.38, "bonds_of_the_added_Cu": "O at 1.76, O at 1.77, O at 1.81, O at 1.83 Å", "other_minima": [{"uncorrected_energy_over_this_in_hse06_ev": 0.16, "unpaired_electrons": 2}], "unpaired_electrons_tried_in_either_method": [0, 2], "starts": {"HSE06": 4, "r²SCAN": 16}, "largest_force_ev_per_angstrom": 0.014, "relaxed_positions_of_atoms_that_moved_over_0.15_angstrom": {"O1": [3.76, 2.29, 1.77], "O3": [5.77, 9.6, 1.42], "O4": [7.05, 10.59, 3.41], "O5": [0.92, 3.52, 7.96], "O6": [8.22, 8.73, 2.0], "O7": [6.3, 3.61, 6.63], "O9": [11.04, 3.2, 9.95], "O11": [8.21, 3.5, 4.67], "O13": [8.37, 2.21, 7.2], "O14": [8.92, 6.52, 0.78], "O20": [8.18, 5.49, 6.36], "O21": [9.4, 11.14, 7.17], "O23": [4.16, 6.62, 4.35], "O24": [1.38, 3.24, 2.9], "O26": [4.07, -0.14, 2.54], "O28": [1.75, 3.49, 5.42], "O29": [10.09, 1.65, 5.29], "O30": [3.39, 3.13, 7.5], "O31": [10.82, 1.7, 7.81], "O34": [2.33, 5.46, 6.95], "O39": [5.8, 1.56, 3.44], "O43": [2.44, 10.28, 7.6], "O48": [8.4, 1.38, 3.25], "O49": [3.76, 4.22, 3.76], "O50": [10.8, 8.24, 1.66], "O53": [0.81, 6.46, 8.88], "O54": [0.54, 7.84, 11.11], "O59": [6.24, 5.16, 4.55], "O62": [7.24, 0.47, 5.48], "O64": [10.4, 3.06, 3.19], "O65": [5.1, 1.3, 6.73], "O66": [3.2, 1.74, 4.17], "O67": [5.41, 2.77, 9.07], "O68": [4.52, 8.95, 3.62], "Si75": [-0.09, 3.72, 2.46], "Si81": [9.61, 1.29, 6.8], "Si91": [4.91, 5.36, 3.68], "Si93": [4.18, 8.11, 4.94], "Si95": [4.27, 1.36, 3.01], "Si96": [7.1, 0.65, 3.9], "Si97": [7.22, 4.41, 5.59], "Si98": [9.28, 2.42, 4.13], "Si100": [2.53, 3.21, 4.04], "Si101": [2.32, 6.29, 8.33], "Si103": [4.42, 2.02, 7.99], "Si107": [2.1, 3.85, 6.94]}}, {"charge": "−2", "unpaired_electrons": 1, "carriers": "on or beside the defect", "lowest_of_the_charges_tried_at_fermi_levels": "above 4.64 eV", "formation_energy_in_r2scan_ev": 16.63, "correction_included_in_hse06_ev": 1.62, "bonds_of_the_added_Cu": "O at 1.86, O at 1.86, O at 1.92, O at 1.93 Å", "atoms_with_most_spin": [{"atom": "Cu108", "spin": 0.77}], "unpaired_electrons_tried_in_either_method": [1], "starts": {"HSE06": 1, "r²SCAN": 13}, "largest_force_ev_per_angstrom": 0.013, "relaxed_positions_of_atoms_that_moved_over_0.15_angstrom": {"O1": [3.77, 2.31, 1.78], "O3": [5.77, 9.59, 1.41], "O5": [0.95, 3.58, 7.97], "O6": [8.21, 8.72, 1.97], "O7": [6.21, 3.65, 6.5], "O11": [8.24, 3.53, 4.67], "O13": [8.4, 2.15, 7.5], "O20": [8.18, 5.47, 6.38], "O21": [9.49, 11.13, 7.22], "O23": [4.19, 6.66, 4.38], "O24": [1.43, 3.29, 2.89], "O26": [4.09, -0.11, 2.55], "O28": [1.78, 3.52, 5.41], "O29": [10.04, 1.69, 5.4], "O31": [10.93, 1.69, 7.83], "O34": [2.41, 5.44, 6.96], "O39": [5.87, 1.57, 3.39], "O48": [8.48, 1.41, 3.22], "O50": [10.8, 8.2, 1.64], "O53": [0.82, 6.43, 8.87], "O54": [0.55, 7.84, 11.08], "O59": [6.33, 5.25, 4.46], "O62": [7.34, 0.48, 5.42], "O64": [10.49, 3.02, 3.29], "O65": [5.06, 1.08, 6.92], "O66": [3.27, 1.79, 4.18], "O67": [5.34, 2.78, 9.11], "O68": [4.53, 9.0, 3.65], "Si81": [9.6, 1.32, 6.93], "Si91": [4.96, 5.41, 3.68], "Si95": [4.32, 1.39, 3.02], "Si96": [7.17, 0.67, 3.88], "Si97": [7.19, 4.42, 5.57], "Si98": [9.29, 2.42, 4.19], "Si103": [4.39, 1.93, 8.05], "Si107": [2.14, 3.84, 6.94], "Cu108": [6.76, 1.81, 6.68]}}], "notes_on_the_results": {"warnings": ["HSE06 often shares a hole between two O in silica, as at five of our six sites of Al there, where spin resonance finds it on one."]}}